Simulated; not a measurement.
{"property": "hyperfine couplings of a paramagnetic defect, as ESR and ENDOR would see them", "host": "β-Si₃N₄", "formula": "Si3N4", "defect": "Al on a site of Si next to Hf on a site of Si", "symbol": "Al_Si–Hf_Si", "charge": 0, "spin_S": "1/2", "method": "Every coupling is calculated by DFT, and not measured, in the plane-wave PAW program VASP 6.6.1 (a patched build), with the tensors as in Szász, Hornos, Marsman and Gali (Phys. Rev. B 88, 075202). Each is under its method's name: the screened hybrid HSE06; DD-PBE0, an unscreened hybrid with a share of 1/ε∞ = 0.248 of exact exchange (with ε∞ from r²SCAN in our DFT code); the meta-GGA r²SCAN; or the GGA PBEsol. With less exact exchange a trapped carrier tends to spread further. The cell has 168 sites, on r²SCAN's lattice from our DFT code, with the Γ point alone, a cutoff of 400 eV and the PAW files Al_GW, Hf_sv, N and Si_GW. The starting structure and the spin came from an earlier search over sites, shapes and spins, in r²SCAN and HSE06 in our DFT code. HSE06 relaxed it at that spin, aiming at forces under 0.05 eV/Å. Each method was then made self-consistent at that one structure and spin, from HSE06's orbitals. The contact term includes VASP's perturbative term for the core's polarisation at N, which VASP finds with a GGA's potential in every method. It leaves out the frozen core's polarisation at Al, Hf and Si. No quadrupole coupling is given for Hf, as the field gradient there depends too much on the PAW file or on spin–orbit coupling. The calculation is scalar-relativistic, with no spin–orbit coupling, and so has no g shift and no orbital term. It has no vibrations either. Nuclear spins, moments and abundances are from EasySpin's table, after Stone (IAEA INDC(NDS)-0658 and 0650).", "lab_check": "For nuclei other than transition-metal guests' own, the method passed its check against 73 measured couplings of 45 centres: HSE06's median error in a coupling's size was 7%, with 65 within 30%. DD-PBE0's was 7%, r²SCAN's 10% and PBEsol's 19%. HSE06's median error in 16 measured quadrupole couplings' sizes was 8%, and 58 of 71 centres had the point group of their source's model. Signs weren't checked, and many of the measured values were read from abstracts or from others' tables. Another 8 measured centres have no finished calculation.", "known_error": "In tests in HSE06 on a few centres, the largest coupling of the atom with the most spin changed by up to 7% in a cell twice as large (5 centres, in SiC, AlN, Si₃N₄ and HfO₂), by up to 3% with a higher cutoff and finer grids (9 centres), and by under 1% when relaxed further (10). In the first two of those tests, weaker couplings changed by up to 11% and 6%. All of those were at the Γ point. For five more centres in smaller cells of InGaZnO₄, In₂O₃ and ZnO, three of them at a mean-value point, the higher cutoff and finer grids changed none by over 4%. In narrower gaps the spin reaches further, and the errors are larger: for Se⁺ in Si, in PBEsol, 512 sites on a mesh changed the nearest Si's coupling by about 20%, and a weaker one by over a factor of two. Each PAW file was tested on a few small radicals or free ions, against all-electron X2C in PySCF in the same functional, with the coupling's operator by our own code. Each isotope below has VASP's error in a for the worst test with s-like spin, and for the worst with pure p or d spin, whose a comes from polarisation alone, where there was such a test. Those errors are percentages of the all-electron HSE06 value, and a positive one lies on the side away from zero. With p or d spin, much of r²SCAN's and PBEsol's difference from HSE06 in a is this error in the core's treatment, so b and the atoms' spins compare the functionals more fairly. The field gradients weren't tested in that way. Quadrupole couplings of B, Zn, Ga, Ge and In may be somewhat off. Searching 61 defects again, with three times the random moves, found a lower state at 7 of their 183 stable charges (4%).", "definitions": "Couplings are for H = S·A·I, with the state's whole spin S, and include the sign of the isotope's magnetic moment. The isotropic part a is the contact term. The axial part b is half of the dipolar principal value of largest size, so an axial tensor has a + 2b along its axis and a − b across it. At g = 2, 28.0 MHz splits a line by 1 mT. Vzz is the electric field gradient's principal value of largest size, and η is |Vxx − Vyy|/|Vzz|. In the methods other than HSE06, b and Vzz are from the principal values whose axes lie nearest to HSE06's. An atom's spin is the net spin, in electrons, of all the space that is nearer to it than to any other atom, so a vacancy's is shared among its neighbours. The parts by angular momentum are those within its PAW sphere, which misses much of a diffuse orbital and can take in some of a neighbour's. Places are in Å from the defect's middle. They and the axes are in the Cartesian frame of the primitive cell below. A small v is a vacancy.", "notes": ["The quadrupole coupling of Al may be somewhat too small, through its PAW file."], "structure_in_HSE06": {"in_words": "One Al lies on a 4-fold site of Si, with 4 N at 1.79 to 1.86 Å. One Hf lies on a 4-fold site of Si, with 5 N at 1.97 to 2.78 Å. Those two atoms are 3.09 Å apart.", "atoms_as_element_x_y_z_spin": ["Al -0.54 1.45 0.00 0.00", "Hf 0.54 -1.44 0.00 -0.01", "N -0.51 2.32 -1.57 0.02", "N -0.51 2.32 1.56 0.02", "N -1.78 0.08 0.00 0.00", "N 1.07 0.50 0.00 0.69", "N -0.23 -2.07 1.71 0.01", "N -0.23 -2.07 -1.70 0.01", "N 2.38 -2.24 0.00 0.00"]}, "spin_on_all_atoms_by_element": {"HSE06": {"Al": 0.0, "Hf": -0.01, "N": 1.01, "Si": 0.0}, "DD-PBE0": {"Al": 0.0, "Hf": -0.01, "N": 1.0, "Si": 0.01}, "r²SCAN": {"Al": 0.0, "Hf": -0.01, "N": 1.01, "Si": 0.0}, "PBEsol": {"Al": 0.0, "Hf": 0.0, "N": 0.99, "Si": 0.01}}, "isotopes": {"¹⁷⁷Hf": {"I": "7/2", "γ/2π_MHz/T": 1.728, "Q_barn": 3.37, "natural_abundance_percent": 18.6, "tests_on_radicals": {"with pure d spin": "none", "with s-like spin": {"all_electron_a_in_HSE06_MHz": 511, "VASP's_error_percent": {"HSE06": 10, "r²SCAN": 10, "PBEsol": 12}}, "VASP's_error_in_b_in_HSE06_percent": -7}}, "²⁷Al": {"I": "5/2", "γ/2π_MHz/T": 11.103, "Q_barn": 0.1466, "natural_abundance_percent": 100.0, "tests_on_radicals": {"with s-like spin": {"all_electron_a_in_HSE06_MHz": 640, "VASP's_error_percent": {"HSE06": -1, "r²SCAN": -5, "PBEsol": 0}}, "with pure p spin": {"all_electron_a_in_HSE06_MHz": -118, "VASP's_error_percent": {"HSE06": 4, "r²SCAN": 11, "PBEsol": -4}}, "VASP's_error_in_b_in_HSE06_percent": 0}}, "¹⁴N": {"I": "1", "γ/2π_MHz/T": 3.078, "Q_barn": 0.02044, "natural_abundance_percent": 99.632, "tests_on_radicals": {"with s-like spin": {"all_electron_a_in_HSE06_MHz": 127, "VASP's_error_percent": {"HSE06": 2, "r²SCAN": 13, "PBEsol": 5}}, "with pure p spin": {"all_electron_a_in_HSE06_MHz": 26.2, "VASP's_error_percent": {"HSE06": 6, "r²SCAN": 67, "PBEsol": 22}}, "VASP's_error_in_b_in_HSE06_percent": 3}}, "²⁹Si": {"I": "1/2", "γ/2π_MHz/T": -8.465, "natural_abundance_percent": 4.6832, "tests_on_radicals": {"with s-like spin": {"all_electron_a_in_HSE06_MHz": -416, "VASP's_error_percent": {"HSE06": 1, "r²SCAN": -5, "PBEsol": 2}}, "with pure p spin": {"all_electron_a_in_HSE06_MHz": -145, "VASP's_error_percent": {"HSE06": 3, "r²SCAN": -15, "PBEsol": 8}}, "VASP's_error_in_b_in_HSE06_percent": -1}}}, "about_the_shells": "No symmetry was imposed on the runs. The approximate point group has those of the crystal's operations that keep the nearby atoms within 0.07 Å (0.2 Å in a flexible network, if its bonds match), and the main spins and their couplings within 15%, in HSE06 or on a mesh if one was run. Spins and tensors are averaged over it, since the supercell and its k-point often have less symmetry than the defect. Where they split like nuclei by more than that, the group found is too low. A shell is the nuclei of one element that lie about as far from the defect's middle and whose principal values match within about 5% of the largest, by symmetry or by chance. Its values are their mean, and its place, neighbours and axis are those of one of them. Only the defect's own atoms, those with the most spin and the most strongly coupled are given, and none that lies nearly as close to the defect's image in the next cell. The values are for one frozen structure, whose spin can be gathered on fewer atoms than ESR finds. A real centre that hops or tunnels between like distortions shows their average, and one on another of the host's sites may differ.", "approximate_point_group": "Cs", "shells": [{"nucleus": "¹⁷⁷Hf", "count": 1, "role": "the defect's own", "place_Å": "0.54 -1.45 0.00", "from_the_nearest_atom_with_the_most_spin_Å": 2.02, "neighbours": "5 N at 1.97 to 2.78 Å", "spin_on_each_atom": {"HSE06": -0.008, "DD-PBE0": -0.007, "r²SCAN": -0.009, "PBEsol": -0.003}, "spin_in_its_sphere_in_HSE06": {"s": -0.001, "p": 0.002, "d": -0.013}, "isotropic_a_MHz": {"HSE06": -26.5, "DD-PBE0": -26.6, "r²SCAN": -24.8, "PBEsol": -17.7}, "axial_b_MHz": {"HSE06": 5.33, "DD-PBE0": 5.37, "r²SCAN": 4.88, "PBEsol": 4.03}, "principal_values_in_HSE06_MHz": [-31.9, -31.7, -15.8], "axis_of_b_in_HSE06": "0.00 0.00 1.00"}, {"nucleus": "²⁷Al", "count": 1, "role": "the defect's own", "place_Å": "-0.54 1.45 0.00", "from_the_nearest_atom_with_the_most_spin_Å": 1.86, "neighbours": "4 N at 1.79 to 1.86 Å", "spin_on_each_atom": {"HSE06": -0.002, "DD-PBE0": -0.002, "r²SCAN": -0.004, "PBEsol": -0.001}, "spin_in_its_sphere_in_HSE06": {"s": -0.002, "p": -0.005, "d": 0.002}, "isotropic_a_MHz": {"HSE06": -20.3, "DD-PBE0": -20.4, "r²SCAN": -19.9, "PBEsol": -14.0}, "axial_b_MHz": {"HSE06": 0.62, "DD-PBE0": 0.62, "r²SCAN": 0.44, "PBEsol": 0.46}, "principal_values_in_HSE06_MHz": [-21.0, -20.9, -19.1], "axis_of_b_in_HSE06": "0.81 -0.58 0.00", "quadrupole_coupling_eQVzz/h_MHz": {"HSE06": -9.08, "DD-PBE0": -9.11, "r²SCAN": -8.52, "PBEsol": -8.15}, "η_in_HSE06": 0.77}, {"nucleus": "¹⁴N", "count": 1, "role": "the one with the most spin in HSE06", "place_Å": "1.07 0.50 0.00", "neighbours": "1 Si at 1.72 Å, 1 Al at 1.86 Å and 1 Hf at 2.02 Å", "spin_on_each_atom": {"HSE06": 0.69, "DD-PBE0": 0.693, "r²SCAN": 0.622, "PBEsol": 0.47}, "spin_in_its_sphere_in_HSE06": {"s": 0.016, "p": 0.456}, "isotropic_a_MHz": {"HSE06": 20.0, "DD-PBE0": 19.5, "r²SCAN": 36.8, "PBEsol": 10.5}, "core's_part_of_a_in_HSE06_MHz": -33.1, "axial_b_MHz": {"HSE06": 33.3, "DD-PBE0": 33.5, "r²SCAN": 30.8, "PBEsol": 22.5}, "principal_values_in_HSE06_MHz": [86.7, -13.6, -13.1], "axis_of_b_in_HSE06": "0.00 0.00 1.00", "quadrupole_coupling_eQVzz/h_MHz": {"HSE06": 5.02, "DD-PBE0": 5.06, "r²SCAN": 4.48, "PBEsol": 3.23}, "η_in_HSE06": 0.43}, {"nucleus": "²⁹Si", "count": 1, "place_Å": "2.69 1.07 0.01", "from_the_nearest_atom_with_the_most_spin_Å": 1.72, "neighbours": "4 N at 1.71 to 1.72 Å", "spin_on_each_atom": {"HSE06": 0.005, "DD-PBE0": 0.005, "r²SCAN": 0.003, "PBEsol": 0.006}, "spin_in_its_sphere_in_HSE06": {"s": -0.003, "p": -0.006, "d": 0.008}, "isotropic_a_MHz": {"HSE06": 25.1, "DD-PBE0": 25.1, "r²SCAN": 23.7, "PBEsol": 16.0}, "axial_b_MHz": {"HSE06": 0.36, "DD-PBE0": 0.36, "r²SCAN": 0.33, "PBEsol": 0.38}, "principal_values_in_HSE06_MHz": [25.8, 25.0, 24.5], "axis_of_b_in_HSE06": "0.02 1.00 0.00"}, {"nucleus": "¹⁴N", "count": 2, "place_Å": "0.92 0.22 -2.81", "from_the_nearest_atom_with_the_most_spin_Å": 2.83, "neighbours": "3 Si at 1.75 to 1.77 Å", "spin_on_each_atom": {"HSE06": 0.103, "DD-PBE0": 0.102, "r²SCAN": 0.109, "PBEsol": 0.101}, "spin_in_its_sphere_in_HSE06": {"s": 0.004, "p": 0.076}, "isotropic_a_MHz": {"HSE06": 8.06, "DD-PBE0": 7.99, "r²SCAN": 9.86, "PBEsol": 5.2}, "core's_part_of_a_in_HSE06_MHz": -5.71, "axial_b_MHz": {"HSE06": 5.85, "DD-PBE0": 5.8, "r²SCAN": 6.11, "PBEsol": 5.29}, "principal_values_in_HSE06_MHz": [19.7, 2.21, 2.21], "axis_of_b_in_HSE06": "-0.01 -0.03 1.00", "quadrupole_coupling_eQVzz/h_MHz": {"HSE06": -1.21, "DD-PBE0": -1.22, "r²SCAN": -1.18, "PBEsol": -1.19}, "η_in_HSE06": 0.12}, {"nucleus": "²⁹Si", "count": 2, "place_Å": "-0.48 1.30 -2.91", "from_the_nearest_atom_with_the_most_spin_Å": 3.39, "neighbours": "4 N at 1.69 to 1.77 Å", "spin_on_each_atom": {"HSE06": 0.0, "DD-PBE0": 0.0, "r²SCAN": 0.0, "PBEsol": 0.002}, "spin_in_its_sphere_in_HSE06": {"s": -0.001, "p": -0.001, "d": 0.001}, "isotropic_a_MHz": {"HSE06": 4.68, "DD-PBE0": 4.63, "r²SCAN": 5.43, "PBEsol": 4.46}, "axial_b_MHz": {"HSE06": -0.49, "DD-PBE0": -0.49, "r²SCAN": -0.48, "PBEsol": -0.38}, "principal_values_in_HSE06_MHz": [5.27, 5.07, 3.7], "axis_of_b_in_HSE06": "0.54 -0.22 0.82"}, {"nucleus": "²⁹Si", "count": 2, "place_Å": "2.53 0.93 -2.88", "from_the_nearest_atom_with_the_most_spin_Å": 3.26, "neighbours": "4 N at 1.73 to 1.75 Å", "spin_on_each_atom": {"HSE06": -0.001, "DD-PBE0": -0.001, "r²SCAN": 0.0, "PBEsol": 0.001}, "spin_in_its_sphere_in_HSE06": {"p": -0.001, "d": 0.001}, "isotropic_a_MHz": {"HSE06": 4.47, "DD-PBE0": 4.42, "r²SCAN": 5.08, "PBEsol": 4.27}, "axial_b_MHz": {"HSE06": -0.49, "DD-PBE0": -0.49, "r²SCAN": -0.47, "PBEsol": -0.34}, "principal_values_in_HSE06_MHz": [5.04, 4.88, 3.49], "axis_of_b_in_HSE06": "-0.41 -0.26 0.87"}, {"nucleus": "²⁹Si", "count": 2, "place_Å": "0.70 -1.51 -3.00", "from_the_nearest_atom_with_the_most_spin_Å": 3.63, "neighbours": "4 N at 1.69 to 1.76 Å", "spin_on_each_atom": {"HSE06": 0.0, "DD-PBE0": 0.0, "r²SCAN": 0.0, "PBEsol": 0.001}, "spin_in_its_sphere_in_HSE06": {"d": 0.001}, "isotropic_a_MHz": {"HSE06": 4.0, "DD-PBE0": 3.98, "r²SCAN": 4.55, "PBEsol": 3.55}, "axial_b_MHz": {"HSE06": -0.29, "DD-PBE0": -0.29, "r²SCAN": -0.28, "PBEsol": -0.24}, "principal_values_in_HSE06_MHz": [4.53, 4.05, 3.43]}], "agreement_between_methods": {"about": "Each is against HSE06. The overlap is 1 − Σ|s − s′|/Σ(|s| + |s′|) over all atoms, and is 1 where their spins are the same. The counts and the mean are over the shells above that have a principal value of 5 MHz or more in HSE06, and the mean is of the changes' sizes, in the principal value whose axis lies nearest to that of HSE06's largest. DD-PBE0 has nearly HSE06's share of exact exchange in this host, so their agreement is little test.", "DD-PBE0": {"overlap_of_the_atoms'_spins": 1.0, "shells_with_the_same_sign_of_a": "7 of 7", "same_strongest_shell": true, "mean_change_in_the_largest_principal_value_percent": 1}, "r²SCAN": {"overlap_of_the_atoms'_spins": 0.93, "shells_with_the_same_sign_of_a": "7 of 7", "same_strongest_shell": true, "mean_change_in_the_largest_principal_value_percent": 10}, "PBEsol": {"overlap_of_the_atoms'_spins": 0.78, "shells_with_the_same_sign_of_a": "7 of 7", "same_strongest_shell": true, "mean_change_in_the_largest_principal_value_percent": 24}}, "host_crystal": {"space_group": "P6_3/m", "primitive_cell_Å": ["0.0000 0.0000 -2.9061", "3.8027 -6.5865 0.0000", "-7.6055 0.0000 0.0000"], "supercell_matrix": [[0, 2, 1], [0, 1, -1], [-4, -1, 0]], "nearest_image_Å": 13.2}, "run_times": ["a rough start in PBEsol or PBEsol+U, an HSE06 relaxation, and the couplings in HSE06 and then in the three other methods, in VASP (168 atoms): 3,182 s on 16 vCPUs (Intel Xeon)."]}